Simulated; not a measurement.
{"formula": "CaY7", "space_group": "Fm-3m", "property": "altermagnetism and spin splitting", "method": {"name": "r²SCAN", "program": "dft", "known_error": "Its classing of a given order agreed with a second analysis for all 137 antiferromagnets in our tests, so it is as sure as the calculated order and structure."}, "notes": ["The remaining notes are on the crystal's structure and ground state.", "r²SCAN can give a metal moments that are too large, or that the real one lacks, and can choose the wrong order."], "caution": "The crystal's structure or ground state is in some doubt; see the notes after the results.", "values": {"is_altermagnet": false, "largest_spin_moment_within_a_sphere_μB": 0.62}, "structure": {"cell": {"a": 10.357}, "sites": [["Ca", "4a", 0, 0, 0], ["Y", "4b", 0.5, 0.5, 0.5], ["Y", "24d", 0, 0.25, 0.25]], "relaxed_in": "r²SCAN", "starting_structure": "a calculated one from the Alexandria database"}, "ground_state": {"method": "r²SCAN", "program": "dft", "energy_above_hull_meV_per_atom": 97, "magnetic_order": "antiferromagnetic"}, "notes_on_the_results": {"notes": ["In the calculated order, spins are parallel out to 3.66 Å, and opposed in half of the Y1–Y2 pairs at 6.34 Å and in half of the Y2–Y2 pairs at 6.34 Å. An element's sites are numbered as they come in the structure. The real crystal's pattern can be another.", "It isn't an altermagnet, since a translation takes one spin's atoms to the other's, which makes the two spins' bands the same at every k-point. None of the orders that were searched is one.", "The remaining notes are on the crystal's structure and ground state.", "In its magnetic order, a distortion strains the crystal by up to 1.1%, which is averaged out in the structure that is given."]}}